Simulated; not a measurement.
{"material": "amorphous Al₀.₇Ga₀.₃O₁.₂₉N₀.₁₄ on 4H-SiC", "family": "amorphous insulators on GaN and silicon carbide", "design": {"channel": "4H-SiC", "host": "Al", "guest": "Ga", "share": 0.3, "nitrogen": 0.1}, "what": "one periodic stack of amorphous Al₀.₇Ga₀.₃O₁.₂₉N₀.₁₄ and 4H-SiC(0001), with two interfaces", "formula": "Al35Ga15C120H24N8O75Si120", "method": "Quenched from the melt with the learned potential PET-MAD, and partly relaxed in r²SCAN with the channel's inner planes held. The barriers use this stack's line-up, HSE06 edges for the channel, and dielectric-dependent PBE0 edges for the vibrating glass. The channel is two mirrored halves, whose backs are capped with hydrogen and face each other across a gap.", "check_against_measurements": {"summary": "Barriers for holes were compared with 18 photoemission values from three groups, mostly of simple oxides on GaN. A change of insulator within one group's values was 0.63 eV off, against 1.03 eV for predicting no change, but among the metal oxides alone it was hardly better than predicting no change. Barriers for electrons failed the same check (1.6 eV off, no better than no change), and oxynitrides, the interface's own dipole and the other properties are unchecked.", "properties": {"barrier for holes": {"bar": "missed, with an error in a change of 0.63 eV, where 0.5 was allowed and predicting no change gives 1.03", "least_change_taken_as_resolved": "0.65 eV"}}, "failed": {"barrier for electrons": "an error in a change of 1.63 eV, against a bar of 0.50 and 1.60 for predicting no change"}}, "known_limit": "Against 12 measured cases on GaN and SiC, ten of this method's conduction edges were within about 0.8 eV, as often high as low. MgO's was about 3 eV too low, and that of an oxide of Al and Ti 1.5 eV too high. So a change in the barrier for electrons between insulators was no better than predicting none.", "caveats": ["By our own rule, a cell is partly crystallised if its cations' strongest Bragg peak is over half a perfect crystal's. Glassy ones have 0.15 to 0.4 of it, and some lie between.", "The hybrid's gaps of these glasses can miss those of real films by about 2 eV either way. Silica's is 9.9 eV against a measured 8.9 (Afanas'ev and Stesmans, 2000), and MgO's barriers on GaN are 2.3 eV for holes and 0.1 for electrons, against a measured 1.2 and 2.8 (Supardan and colleagues, 2019)."], "against_photoemission": "This very pair wasn't compared. In the check's Al₂O₃ on 4H-SiC, the insulator's conduction edge over the channel's valence edge is 0.82 eV below one group's measured value, and the barrier for holes is 0.71 eV above one group's measured value. Nitrogen moves the valence edge, and this design may miss by another amount.", "quench_ps": 13.8, "partly_crystallised": false, "strongest_bragg_peak_of_the_cations": 0.19, "barriers_ev": {"electrons": -0.14, "holes": 2.511}, "r2scan_gap_at_one_k_point_ev": 1.885, "largest_force_left_ev_angstrom": 0.027, "structure_from_learned_potential": {"lattice_angstrom": [[9.228, 5.328, 0.0], [-9.228, 5.328, 0.0], [0.0, 0.0, 46.145]], "sites_fractional": [["Si", 0.9992, 0.5014, 0.5945], ["Si", 0.1658, 0.8358, 0.5953], ["Si", 0.998, 0.0056, 0.5943], ["Si", 0.1681, 0.3391, 0.5932], ["Si", 0.335, 0.6704, 0.5933], ["Si", 0.3294, 0.1666, 0.5954], ["Si", 0.4978, 0.5035, 0.5938], ["Si", 0.6705, 0.8383, 0.5921], ["Si", 0.5003, 0.9992, 0.5956], ["Si", 0.6632, 0.3367, 0.5943], ["Si", 0.8304, 0.6665, 0.5928], ["Si", 0.83, 0.1718, 0.5941], ["C", 0.1671, 0.6699, 0.5805], ["C", 0.3345, 0.0024, 0.5819], ["C", 0.1667, 0.1697, 0.5807], ["C", 0.3334, 0.5035, 0.5797], ["C", 0.5012, 0.8368, 0.5801], ["C", 0.496, 0.3344, 0.5811], ["C", 0.6654, 0.6682, 0.5798], ["C", 0.834, 0.0057, 0.5795], ["C", 0.6619, 0.1691, 0.581], ["C", 0.8306, 0.5001, 0.5798], ["C", 0.9978, 0.8363, 0.581], ["C", 0.9998, 0.3354, 0.5803], ["Si", 0.1666, 0.6673, 0.5397], ["Si", 0.3338, 0.0004, 0.5401], ["Si", 0.1667, 0.167, 0.5395], ["Si", 0.3332, 0.5005, 0.5391], ["Si", 0.4999, 0.8343, 0.5392], ["Si", 0.4991, 0.3331, 0.5397], ["Si", 0.6664, 0.6667, 0.539], ["Si", 0.8338, 0.0012, 0.5391], ["Si", 0.6655, 0.167, 0.5397], ["Si", 0.8328, 0.4996, 0.5393], ["Si", 0.9996, 0.8338, 0.5397], ["Si", 1.0, 0.3337, 0.5395], ["C", 0.1667, 0.5, 0.5258], ["C", 0.3333, 0.8333, 0.5258], ["C", 0.1667, 1.0, 0.5258], ["C", 0.3333, 0.3333, 0.5258], ["C", 0.5, 0.6667, 0.5258], ["C", 0.5, 0.1667, 0.5258], ["C", 0.6667, 0.5, 0.5258], ["C", 0.8333, 0.8333, 0.5258], ["C", 0.6667, 1.0, 0.5258], ["C", 0.8333, 0.3333, 0.5258], ["C", 0.0, 0.6667, 0.5258], ["C", 0.0, 0.1667, 0.5258], ["Si", 0.1667, 0.5, 0.4847], ["Si", 0.3333, 0.8333, 0.4847], ["Si", 0.1667, 1.0, 0.4847], ["Si", 0.3333, 0.3333, 0.4847], ["Si", 0.5, 0.6667, 0.4847], ["Si", 0.5, 0.1667, 0.4847], ["Si", 0.6667, 0.5, 0.4847], ["Si", 0.8333, 0.8333, 0.4847], ["Si", 0.6667, 1.0, 0.4847], ["Si", 0.8333, 0.3333, 0.4847], ["Si", 0.0, 0.6667, 0.4847], ["Si", 0.0, 0.1667, 0.4847], ["C", 0.1667, 0.6667, 0.4711], ["C", 0.3333, 0.0, 0.4711], ["C", 0.1667, 0.1667, 0.4711], ["C", 0.3333, 0.5, 0.4711], ["C", 0.5, 0.8333, 0.4711], ["C", 0.5, 0.3333, 0.4711], ["C", 0.6667, 0.6667, 0.4711], ["C", 0.8333, 0.0, 0.4711], ["C", 0.6667, 0.1667, 0.4711], ["C", 0.8333, 0.5, 0.4711], ["C", 0.0, 0.8333, 0.4711], ["C", 0.0, 0.3333, 0.4711], ["Si", 0.1667, 0.6667, 0.4302], ["Si", 0.3333, 0.0, 0.4302], ["Si", 0.1667, 0.1667, 0.4302], ["Si", 0.3333, 0.5, 0.4302], ["Si", 0.5, 0.8333, 0.4302], ["Si", 0.5, 0.3333, 0.4302], ["Si", 0.6667, 0.6667, 0.4302], ["Si", 0.8333, 0.0, 0.4302], ["Si", 0.6667, 0.1667, 0.4302], ["Si", 0.8333, 0.5, 0.4302], ["Si", 0.0, 0.8333, 0.4302], ["Si", 0.0, 0.3333, 0.4302], ["C", 1.0, 0.5, 0.4167], ["C", 0.1667, 0.8333, 0.4167], ["C", 0.0, 0.0, 0.4167], ["C", 0.1667, 0.3333, 0.4167], ["C", 0.3333, 0.6667, 0.4167], ["C", 0.3333, 0.1667, 0.4167], ["C", 0.5, 0.5, 0.4167], ["C", 0.6667, 0.8333, 0.4167], ["C", 0.5, 1.0, 0.4167], ["C", 0.6667, 0.3333, 0.4167], ["C", 0.8333, 0.6667, 0.4167], ["C", 0.8333, 0.1667, 0.4167], ["Si", 1.0, 0.5, 0.3756], ["Si", 0.1667, 0.8333, 0.3756], ["Si", 0.0, 0.0, 0.3756], ["Si", 0.1667, 0.3333, 0.3756], ["Si", 0.3333, 0.6667, 0.3756], ["Si", 0.3333, 0.1667, 0.3756], ["Si", 0.5, 0.5, 0.3756], ["Si", 0.6667, 0.8333, 0.3756], ["Si", 0.5, 1.0, 0.3756], ["Si", 0.6667, 0.3333, 0.3756], ["Si", 0.8333, 0.6667, 0.3756], ["Si", 0.8333, 0.1667, 0.3756], ["C", 0.1667, 0.6667, 0.3619], ["C", 0.3333, 0.0, 0.3619], ["C", 0.1667, 0.1667, 0.3619], ["C", 0.3333, 0.5, 0.3619], ["C", 0.5, 0.8333, 0.3619], ["C", 0.5, 0.3333, 0.3619], ["C", 0.6667, 0.6667, 0.3619], ["C", 0.8333, 0.0, 0.3619], ["C", 0.6667, 0.1667, 0.3619], ["C", 0.8333, 0.5, 0.3619], ["C", 0.0, 0.8333, 0.3619], ["C", 0.0, 0.3333, 0.3619], ["H", 0.1667, 0.6667, 0.3388], ["H", 0.3333, 0.0, 0.3388], ["H", 0.1667, 0.1667, 0.3388], ["H", 0.3333, 0.5, 0.3388], ["H", 0.5, 0.8333, 0.3388], ["H", 0.5, 0.3333, 0.3388], ["H", 0.6667, 0.6667, 0.3388], ["H", 0.8333, 0.0, 0.3388], ["H", 0.6667, 0.1667, 0.3388], ["H", 0.8333, 0.5, 0.3388], ["H", 0.0, 0.8333, 0.3388], ["H", 0.0, 0.3333, 0.3388], ["Si", 0.0032, 0.5021, 0.0013], ["Si", 0.1685, 0.8322, 0.0], ["Si", 0.0018, 0.0034, 0.0003], ["Si", 0.166, 0.3361, 0.0002], ["Si", 0.3347, 0.6726, 0.9993], ["Si", 0.3308, 0.1672, 0.0016], ["Si", 0.5008, 0.4946, 0.997], ["Si", 0.668, 0.8353, 0.0002], ["Si", 0.5028, 0.0042, 0.0001], ["Si", 0.6629, 0.3299, 0.0012], ["Si", 0.8351, 0.669, 0.9978], ["Si", 0.8357, 0.1686, 0.0019], ["C", 0.1684, 0.6673, 0.0148], ["C", 0.3346, 0.0013, 0.0134], ["C", 0.1658, 0.1692, 0.0143], ["C", 0.336, 0.5029, 0.0115], ["C", 0.5017, 0.836, 0.0134], ["C", 0.4987, 0.3328, 0.0145], ["C", 0.6659, 0.6656, 0.0118], ["C", 0.8344, 0.0003, 0.014], ["C", 0.6686, 0.1671, 0.0147], ["C", 0.833, 0.5009, 0.0125], ["C", 0.001, 0.8352, 0.0127], ["C", 0.001, 0.3349, 0.0146], ["Si", 0.1672, 0.6668, 0.0549], ["Si", 0.3336, 0.0001, 0.0545], ["Si", 0.1664, 0.1671, 0.0549], ["Si", 0.3343, 0.5007, 0.0536], ["Si", 0.5001, 0.8336, 0.0544], ["Si", 0.4998, 0.3337, 0.0548], ["Si", 0.6662, 0.666, 0.0536], ["Si", 0.8334, 0.9997, 0.0548], ["Si", 0.6667, 0.1665, 0.0551], ["Si", 0.8333, 0.5006, 0.0541], ["Si", 0.9998, 0.8334, 0.054], ["Si", 0.0004, 0.3338, 0.0551], ["C", 0.1667, 0.5, 0.0681], ["C", 0.3333, 0.8333, 0.0681], ["C", 0.1667, 1.0, 0.0681], ["C", 0.3333, 0.3333, 0.0681], ["C", 0.5, 0.6667, 0.0681], ["C", 0.5, 0.1667, 0.0681], ["C", 0.6667, 0.5, 0.0681], ["C", 0.8333, 0.8333, 0.0681], ["C", 0.6667, 1.0, 0.0681], ["C", 0.8333, 0.3333, 0.0681], ["C", 0.0, 0.6667, 0.0681], ["C", 0.0, 0.1667, 0.0681], ["Si", 0.1667, 0.5, 0.1091], ["Si", 0.3333, 0.8333, 0.1091], ["Si", 0.1667, 1.0, 0.1091], ["Si", 0.3333, 0.3333, 0.1091], ["Si", 0.5, 0.6667, 0.1091], ["Si", 0.5, 0.1667, 0.1091], ["Si", 0.6667, 0.5, 0.1091], ["Si", 0.8333, 0.8333, 0.1091], ["Si", 0.6667, 1.0, 0.1091], ["Si", 0.8333, 0.3333, 0.1091], ["Si", 0.0, 0.6667, 0.1091], ["Si", 0.0, 0.1667, 0.1091], ["C", 0.1667, 0.6667, 0.1228], ["C", 0.3333, 0.0, 0.1228], ["C", 0.1667, 0.1667, 0.1228], ["C", 0.3333, 0.5, 0.1228], ["C", 0.5, 0.8333, 0.1228], ["C", 0.5, 0.3333, 0.1228], ["C", 0.6667, 0.6667, 0.1228], ["C", 0.8333, 0.0, 0.1228], ["C", 0.6667, 0.1667, 0.1228], ["C", 0.8333, 0.5, 0.1228], ["C", 0.0, 0.8333, 0.1228], ["C", 0.0, 0.3333, 0.1228], ["Si", 0.1667, 0.6667, 0.1637], ["Si", 0.3333, 0.0, 0.1637], ["Si", 0.1667, 0.1667, 0.1637], ["Si", 0.3333, 0.5, 0.1637], ["Si", 0.5, 0.8333, 0.1637], ["Si", 0.5, 0.3333, 0.1637], ["Si", 0.6667, 0.6667, 0.1637], ["Si", 0.8333, 0.0, 0.1637], ["Si", 0.6667, 0.1667, 0.1637], ["Si", 0.8333, 0.5, 0.1637], ["Si", 0.0, 0.8333, 0.1637], ["Si", 0.0, 0.3333, 0.1637], ["C", 1.0, 0.5, 0.1772], ["C", 0.1667, 0.8333, 0.1772], ["C", 0.0, 0.0, 0.1772], ["C", 0.1667, 0.3333, 0.1772], ["C", 0.3333, 0.6667, 0.1772], ["C", 0.3333, 0.1667, 0.1772], ["C", 0.5, 0.5, 0.1772], ["C", 0.6667, 0.8333, 0.1772], ["C", 0.5, 1.0, 0.1772], ["C", 0.6667, 0.3333, 0.1772], ["C", 0.8333, 0.6667, 0.1772], ["C", 0.8333, 0.1667, 0.1772], ["Si", 1.0, 0.5, 0.2183], ["Si", 0.1667, 0.8333, 0.2183], ["Si", 0.0, 0.0, 0.2183], ["Si", 0.1667, 0.3333, 0.2183], ["Si", 0.3333, 0.6667, 0.2183], ["Si", 0.3333, 0.1667, 0.2183], ["Si", 0.5, 0.5, 0.2183], ["Si", 0.6667, 0.8333, 0.2183], ["Si", 0.5, 1.0, 0.2183], ["Si", 0.6667, 0.3333, 0.2183], ["Si", 0.8333, 0.6667, 0.2183], ["Si", 0.8333, 0.1667, 0.2183], ["C", 0.1667, 0.6667, 0.2319], ["C", 0.3333, 0.0, 0.2319], ["C", 0.1667, 0.1667, 0.2319], ["C", 0.3333, 0.5, 0.2319], ["C", 0.5, 0.8333, 0.2319], ["C", 0.5, 0.3333, 0.2319], ["C", 0.6667, 0.6667, 0.2319], ["C", 0.8333, 0.0, 0.2319], ["C", 0.6667, 0.1667, 0.2319], ["C", 0.8333, 0.5, 0.2319], ["C", 0.0, 0.8333, 0.2319], ["C", 0.0, 0.3333, 0.2319], ["H", 0.1667, 0.6667, 0.2551], ["H", 0.3333, 0.0, 0.2551], ["H", 0.1667, 0.1667, 0.2551], ["H", 0.3333, 0.5, 0.2551], ["H", 0.5, 0.8333, 0.2551], ["H", 0.5, 0.3333, 0.2551], ["H", 0.6667, 0.6667, 0.2551], ["H", 0.8333, 0.0, 0.2551], ["H", 0.6667, 0.1667, 0.2551], ["H", 0.8333, 0.5, 0.2551], ["H", 0.0, 0.8333, 0.2551], ["H", 0.0, 0.3333, 0.2551], ["O", 0.8436, 0.3307, 0.9249], ["Al", 0.5036, 0.9177, 0.7607], ["O", 0.7712, 0.3312, 0.8689], ["O", 0.5834, 0.4226, 0.7706], ["O", 0.69, 0.9526, 0.6743], ["O", 0.0035, 0.0251, 0.9645], ["N", 0.3008, 0.5143, 0.7307], ["Al", 0.6763, 0.1795, 0.9418], ["Al", 0.6537, 0.5092, 0.6472], ["O", 0.9972, 0.1873, 0.6705], ["Al", 0.4084, 0.8728, 0.8804], ["Al", 0.9006, 0.2755, 0.8567], ["Ga", 0.0156, 0.6695, 0.8252], ["O", 0.6473, 0.3396, 0.6313], ["O", 0.9776, 0.7181, 0.6834], ["Al", 0.7494, 0.4744, 0.7544], ["Al", 0.2231, 0.5723, 0.8868], ["Ga", 0.5138, 0.5786, 0.8431], ["O", 0.3549, 0.7455, 0.7723], ["O", 0.3085, 0.1663, 0.8504], ["Al", 0.4842, 0.2283, 0.7534], ["O", 0.3907, 0.2477, 0.7253], ["Al", 0.9736, 0.0477, 0.8928], ["O", 0.1551, 0.5065, 0.6765], ["O", 0.9664, 0.3725, 0.7244], ["Ga", 0.9997, 0.6654, 0.6461], ["Al", 0.7321, 0.9334, 0.7108], ["Ga", 0.5161, 0.8568, 0.9426], ["O", 0.1706, 0.8154, 0.9657], ["O", 0.014, 0.7804, 0.8562], ["Ga", 0.2971, 0.3376, 0.7151], ["O", 0.5768, 0.2652, 0.9166], ["O", 0.0711, 0.353, 0.7742], ["Ga", 0.8098, 0.668, 0.8618], ["O", 0.5191, 0.8778, 0.7231], ["O", 0.1053, 0.1855, 0.7289], ["Al", 0.8308, 0.0098, 0.9426], ["N", 0.1576, 0.8376, 0.6318], ["Al", 0.249, 0.9933, 0.6546], ["O", 0.683, 0.026, 0.9242], ["O", 0.8413, 0.1731, 0.9658], ["O", 0.7823, 0.5761, 0.8987], ["Al", 0.3725, 0.1147, 0.8219], ["Al", 0.3001, 0.1339, 0.8872], ["O", 0.8027, 0.1063, 0.7294], ["Ga", 0.2198, 0.4914, 0.8332], ["Al", 0.98, 0.4276, 0.7934], ["O", 0.5932, 0.1369, 0.6906], ["Ga", 0.4522, 0.3844, 0.7999], ["O", 0.907, 0.5175, 0.7743], ["Al", 0.9841, 0.2371, 0.7422], ["O", 0.5002, 0.4646, 0.9624], ["O", 0.1057, 0.8986, 0.7307], ["Ga", 0.676, 0.195, 0.6527], ["O", 0.3636, 0.675, 0.6287], ["O", 0.5195, 0.0151, 0.9643], ["N", 0.3631, 0.4974, 0.8062], ["O", 0.3011, 0.364, 0.6756], ["Ga", 0.4703, 0.6747, 0.7141], ["Al", 0.7074, 0.3613, 0.8348], ["O", 0.8353, 0.6689, 0.9628], ["O", 0.6175, 0.9804, 0.7899], ["Al", 0.7992, 0.707, 0.7034], ["O", 0.4488, 0.6822, 0.6754], ["O", 0.3382, 0.6986, 0.9637], ["O", 0.9955, 0.029, 0.6298], ["O", 0.0253, 0.5036, 0.966], ["Al", 0.0116, 0.3539, 0.9401], ["O", 0.2267, 0.73, 0.8717], ["N", 0.995, 0.5023, 0.6306], ["O", 0.084, 0.4124, 0.864], ["Al", 0.4549, 0.0009, 0.7097], ["Ga", 0.7217, 0.9208, 0.8588], ["N", 0.8191, 0.1744, 0.6308], ["Ga", 0.0185, 0.7198, 0.7544], ["O", 0.1677, 0.065, 0.6784], ["Al", 0.5332, 0.8306, 0.6494], ["O", 0.6806, 0.3025, 0.7391], ["Al", 0.1368, 0.8009, 0.7034], ["N", 0.6875, 0.7379, 0.853], ["Al", 0.77, 0.2551, 0.712], ["Al", 0.7506, 0.3925, 0.9028], ["O", 0.3548, 0.9362, 0.817], ["Al", 0.1666, 0.1838, 0.9445], ["Al", 0.5501, 0.0131, 0.8206], ["O", 0.4172, 0.7733, 0.9094], ["O", 0.8379, 0.643, 0.7368], ["Ga", 0.2888, 0.5327, 0.7715], ["O", 0.3702, 0.191, 0.7882], ["O", 0.6586, 0.7451, 0.7226], ["O", 0.6827, 0.8516, 0.6276], ["O", 0.8542, 0.8885, 0.9158], ["O", 0.5092, 0.9883, 0.6326], ["O", 0.8254, 0.3358, 0.6775], ["O", 0.3573, 0.5654, 0.8637], ["Al", 0.476, 0.3053, 0.9434], ["O", 0.676, 0.8565, 0.9643], ["O", 0.1115, 0.0031, 0.8924], ["Al", 0.2503, 0.7749, 0.7973], ["O", 0.3082, 0.1539, 0.6317], ["O", 0.144, 0.5193, 0.9206], ["O", 0.4455, 0.0396, 0.7474], ["O", 0.5518, 0.9328, 0.8542], ["O", 0.0112, 0.1754, 0.9223], ["O", 0.0616, 0.7335, 0.917], ["Al", 0.3103, 0.5205, 0.6558], ["Al", 0.0696, 0.0227, 0.7113], ["N", 0.8821, 0.0958, 0.8648], ["O", 0.5041, 0.5067, 0.6295], ["Ga", 0.8895, 0.735, 0.9266], ["O", 0.1372, 0.6745, 0.7277], ["O", 0.8179, 0.6466, 0.6288], ["O", 0.6774, 0.5631, 0.6822], ["O", 0.1502, 0.3257, 0.9642], ["O", 0.8579, 0.3169, 0.8203], ["O", 0.3162, 0.2481, 0.9174], ["O", 0.0953, 0.7941, 0.7906], ["O", 0.5667, 0.1845, 0.8254], ["O", 0.635, 0.2993, 0.9664], ["O", 0.3372, 0.9861, 0.8893], ["Ga", 0.9811, 0.3542, 0.6554], ["Al", 0.163, 0.2041, 0.6552], ["O", 0.8226, 0.5531, 0.8315], ["Al", 0.8482, 0.0365, 0.6498], ["N", 0.1364, 0.589, 0.8129], ["Al", 0.1537, 0.6673, 0.9444], ["Al", 0.1328, 0.5173, 0.7135], ["O", 0.1861, 0.3538, 0.6292], ["O", 0.3042, 0.9173, 0.6862], ["Al", 0.143, 0.8408, 0.8855], ["O", 0.5534, 0.4259, 0.8352], ["O", 0.8871, 0.9102, 0.7022], ["O", 0.3164, 0.1734, 0.966]]}, "structure_after_r2scan": {"lattice_angstrom": [[9.228, 5.328, 0.0], [-9.228, 5.328, 0.0], [0.0, 0.0, 46.145]], "sites_fractional": [["Si", 0.9996, 0.499, 0.5943], ["Si", 0.1654, 0.8331, 0.5953], ["Si", 0.998, 0.0032, 0.5939], ["Si", 0.1684, 0.3364, 0.5929], ["Si", 0.3354, 0.6679, 0.5933], ["Si", 0.3289, 0.1638, 0.5952], ["Si", 0.4978, 0.5011, 0.5937], ["Si", 0.6704, 0.8358, 0.5919], ["Si", 0.5003, 0.9963, 0.5956], ["Si", 0.6632, 0.3341, 0.5941], ["Si", 0.8303, 0.6641, 0.5928], ["Si", 0.8304, 0.1693, 0.594], ["C", 0.1674, 0.6679, 0.5806], ["C", 0.3345, 0.0001, 0.5819], ["C", 0.1667, 0.1675, 0.5805], ["C", 0.3335, 0.5012, 0.5797], ["C", 0.5012, 0.8344, 0.58], ["C", 0.496, 0.3322, 0.5812], ["C", 0.6653, 0.666, 0.5798], ["C", 0.8339, 0.0035, 0.5794], ["C", 0.6623, 0.1669, 0.5811], ["C", 0.8309, 0.4982, 0.5799], ["C", 0.9977, 0.8341, 0.581], ["C", 0.0001, 0.333, 0.5803], ["Si", 0.1668, 0.667, 0.5398], ["Si", 0.3339, 0.9999, 0.5401], ["Si", 0.1667, 0.1667, 0.5395], ["Si", 0.3333, 0.5002, 0.539], ["Si", 0.4999, 0.8339, 0.5392], ["Si", 0.499, 0.3327, 0.5397], ["Si", 0.6664, 0.6663, 0.5391], ["Si", 0.8339, 0.0009, 0.5391], ["Si", 0.6654, 0.1666, 0.5397], ["Si", 0.8328, 0.4993, 0.5393], ["Si", 0.9994, 0.8333, 0.5397], ["Si", 0.0, 0.3332, 0.5395], ["C", 0.1667, 0.5, 0.5258], ["C", 0.3333, 0.8333, 0.5258], ["C", 0.1667, 1.0, 0.5258], ["C", 0.3333, 0.3333, 0.5258], ["C", 0.5, 0.6667, 0.5258], ["C", 0.5, 0.1667, 0.5258], ["C", 0.6667, 0.5, 0.5258], ["C", 0.8333, 0.8333, 0.5258], ["C", 0.6667, 1.0, 0.5258], ["C", 0.8333, 0.3333, 0.5258], ["C", 0.0, 0.6667, 0.5258], ["C", 0.0, 0.1667, 0.5258], ["Si", 0.1667, 0.5, 0.4847], ["Si", 0.3333, 0.8333, 0.4847], ["Si", 0.1667, 1.0, 0.4847], ["Si", 0.3333, 0.3333, 0.4847], ["Si", 0.5, 0.6667, 0.4847], ["Si", 0.5, 0.1667, 0.4847], ["Si", 0.6667, 0.5, 0.4847], ["Si", 0.8333, 0.8333, 0.4847], ["Si", 0.6667, 1.0, 0.4847], ["Si", 0.8333, 0.3333, 0.4847], ["Si", 0.0, 0.6667, 0.4847], ["Si", 0.0, 0.1667, 0.4847], ["C", 0.1667, 0.6667, 0.4711], ["C", 0.3333, 0.0, 0.4711], ["C", 0.1667, 0.1667, 0.4711], ["C", 0.3333, 0.5, 0.4711], ["C", 0.5, 0.8333, 0.4711], ["C", 0.5, 0.3333, 0.4711], ["C", 0.6667, 0.6667, 0.4711], ["C", 0.8333, 0.0, 0.4711], ["C", 0.6667, 0.1667, 0.4711], ["C", 0.8333, 0.5, 0.4711], ["C", 0.0, 0.8333, 0.4711], ["C", 0.0, 0.3333, 0.4711], ["Si", 0.1667, 0.6667, 0.4302], ["Si", 0.3333, 0.0, 0.4302], ["Si", 0.1667, 0.1667, 0.4302], ["Si", 0.3333, 0.5, 0.4302], ["Si", 0.5, 0.8333, 0.4302], ["Si", 0.5, 0.3333, 0.4302], ["Si", 0.6667, 0.6667, 0.4302], ["Si", 0.8333, 0.0, 0.4302], ["Si", 0.6667, 0.1667, 0.4302], ["Si", 0.8333, 0.5, 0.4302], ["Si", 0.0, 0.8333, 0.4302], ["Si", 0.0, 0.3333, 0.4302], ["C", 1.0, 0.5, 0.4167], ["C", 0.1667, 0.8333, 0.4167], ["C", 0.0, 0.0, 0.4167], ["C", 0.1667, 0.3333, 0.4167], ["C", 0.3333, 0.6667, 0.4167], ["C", 0.3333, 0.1667, 0.4167], ["C", 0.5, 0.5, 0.4167], ["C", 0.6667, 0.8333, 0.4167], ["C", 0.5, 1.0, 0.4167], ["C", 0.6667, 0.3333, 0.4167], ["C", 0.8333, 0.6667, 0.4167], ["C", 0.8333, 0.1667, 0.4167], ["Si", 1.0, 0.5, 0.3756], ["Si", 0.1667, 0.8333, 0.3756], ["Si", 0.0, 0.0, 0.3756], ["Si", 0.1667, 0.3333, 0.3756], ["Si", 0.3333, 0.6667, 0.3756], ["Si", 0.3333, 0.1667, 0.3756], ["Si", 0.5, 0.5, 0.3756], ["Si", 0.6667, 0.8333, 0.3756], ["Si", 0.5, 1.0, 0.3756], ["Si", 0.6667, 0.3333, 0.3756], ["Si", 0.8333, 0.6667, 0.3756], ["Si", 0.8333, 0.1667, 0.3756], ["C", 0.1667, 0.6667, 0.3619], ["C", 0.3333, 0.0, 0.3619], ["C", 0.1667, 0.1667, 0.3619], ["C", 0.3333, 0.5, 0.3619], ["C", 0.5, 0.8333, 0.3619], ["C", 0.5, 0.3333, 0.3619], ["C", 0.6667, 0.6667, 0.3619], ["C", 0.8333, 0.0, 0.3619], ["C", 0.6667, 0.1667, 0.3619], ["C", 0.8333, 0.5, 0.3619], ["C", 0.0, 0.8333, 0.3619], ["C", 0.0, 0.3333, 0.3619], ["H", 0.1667, 0.6667, 0.3388], ["H", 0.3333, 0.0, 0.3388], ["H", 0.1667, 0.1667, 0.3388], ["H", 0.3333, 0.5, 0.3388], ["H", 0.5, 0.8333, 0.3388], ["H", 0.5, 0.3333, 0.3388], ["H", 0.6667, 0.6667, 0.3388], ["H", 0.8333, 0.0, 0.3388], ["H", 0.6667, 0.1667, 0.3388], ["H", 0.8333, 0.5, 0.3388], ["H", 0.0, 0.8333, 0.3388], ["H", 0.0, 0.3333, 0.3388], ["Si", 0.0023, 0.4998, 0.0013], ["Si", 0.1672, 0.8297, 0.9998], ["Si", 0.0011, 0.001, 0.0004], ["Si", 0.1657, 0.334, 0.0002], ["Si", 0.3342, 0.6703, 0.9993], ["Si", 0.3304, 0.1648, 0.0017], ["Si", 0.5005, 0.4922, 0.9969], ["Si", 0.6677, 0.8329, 0.0002], ["Si", 0.5023, 0.0017, 0.0], ["Si", 0.6624, 0.3276, 0.001], ["Si", 0.8344, 0.6667, 0.9977], ["Si", 0.8352, 0.1667, 0.0018], ["C", 0.1677, 0.6654, 0.0147], ["C", 0.3339, 0.999, 0.0132], ["C", 0.1655, 0.1674, 0.0142], ["C", 0.3357, 0.5011, 0.0113], ["C", 0.5014, 0.834, 0.0133], ["C", 0.4985, 0.3307, 0.0144], ["C", 0.6656, 0.6637, 0.0116], ["C", 0.8339, 0.9986, 0.0139], ["C", 0.6683, 0.1653, 0.0145], ["C", 0.8324, 0.4987, 0.0123], ["C", 0.0005, 0.8332, 0.0126], ["C", 0.0006, 0.333, 0.0144], ["Si", 0.167, 0.6664, 0.0548], ["Si", 0.3335, 0.9996, 0.0544], ["Si", 0.1663, 0.1668, 0.0549], ["Si", 0.3341, 0.5003, 0.0536], ["Si", 0.5, 0.8333, 0.0544], ["Si", 0.4997, 0.3333, 0.0547], ["Si", 0.6661, 0.6655, 0.0536], ["Si", 0.8333, 0.9994, 0.0548], ["Si", 0.6667, 0.1662, 0.055], ["Si", 0.833, 0.5001, 0.054], ["Si", 0.9998, 0.8331, 0.054], ["Si", 0.0003, 0.3334, 0.055], ["C", 0.1667, 0.5, 0.0681], ["C", 0.3333, 0.8333, 0.0681], ["C", 0.1667, 1.0, 0.0681], ["C", 0.3333, 0.3333, 0.0681], ["C", 0.5, 0.6667, 0.0681], ["C", 0.5, 0.1667, 0.0681], ["C", 0.6667, 0.5, 0.0681], ["C", 0.8333, 0.8333, 0.0681], ["C", 0.6667, 1.0, 0.0681], ["C", 0.8333, 0.3333, 0.0681], ["C", 0.0, 0.6667, 0.0681], ["C", 0.0, 0.1667, 0.0681], ["Si", 0.1667, 0.5, 0.1091], ["Si", 0.3333, 0.8333, 0.1091], ["Si", 0.1667, 1.0, 0.1091], ["Si", 0.3333, 0.3333, 0.1091], ["Si", 0.5, 0.6667, 0.1091], ["Si", 0.5, 0.1667, 0.1091], ["Si", 0.6667, 0.5, 0.1091], ["Si", 0.8333, 0.8333, 0.1091], ["Si", 0.6667, 1.0, 0.1091], ["Si", 0.8333, 0.3333, 0.1091], ["Si", 0.0, 0.6667, 0.1091], ["Si", 0.0, 0.1667, 0.1091], ["C", 0.1667, 0.6667, 0.1228], ["C", 0.3333, 0.0, 0.1228], ["C", 0.1667, 0.1667, 0.1228], ["C", 0.3333, 0.5, 0.1228], ["C", 0.5, 0.8333, 0.1228], ["C", 0.5, 0.3333, 0.1228], ["C", 0.6667, 0.6667, 0.1228], ["C", 0.8333, 0.0, 0.1228], ["C", 0.6667, 0.1667, 0.1228], ["C", 0.8333, 0.5, 0.1228], ["C", 0.0, 0.8333, 0.1228], ["C", 0.0, 0.3333, 0.1228], ["Si", 0.1667, 0.6667, 0.1637], ["Si", 0.3333, 0.0, 0.1637], ["Si", 0.1667, 0.1667, 0.1637], ["Si", 0.3333, 0.5, 0.1637], ["Si", 0.5, 0.8333, 0.1637], ["Si", 0.5, 0.3333, 0.1637], ["Si", 0.6667, 0.6667, 0.1637], ["Si", 0.8333, 0.0, 0.1637], ["Si", 0.6667, 0.1667, 0.1637], ["Si", 0.8333, 0.5, 0.1637], ["Si", 0.0, 0.8333, 0.1637], ["Si", 0.0, 0.3333, 0.1637], ["C", 1.0, 0.5, 0.1772], ["C", 0.1667, 0.8333, 0.1772], ["C", 0.0, 0.0, 0.1772], ["C", 0.1667, 0.3333, 0.1772], ["C", 0.3333, 0.6667, 0.1772], ["C", 0.3333, 0.1667, 0.1772], ["C", 0.5, 0.5, 0.1772], ["C", 0.6667, 0.8333, 0.1772], ["C", 0.5, 1.0, 0.1772], ["C", 0.6667, 0.3333, 0.1772], ["C", 0.8333, 0.6667, 0.1772], ["C", 0.8333, 0.1667, 0.1772], ["Si", 1.0, 0.5, 0.2183], ["Si", 0.1667, 0.8333, 0.2183], ["Si", 0.0, 0.0, 0.2183], ["Si", 0.1667, 0.3333, 0.2183], ["Si", 0.3333, 0.6667, 0.2183], ["Si", 0.3333, 0.1667, 0.2183], ["Si", 0.5, 0.5, 0.2183], ["Si", 0.6667, 0.8333, 0.2183], ["Si", 0.5, 1.0, 0.2183], ["Si", 0.6667, 0.3333, 0.2183], ["Si", 0.8333, 0.6667, 0.2183], ["Si", 0.8333, 0.1667, 0.2183], ["C", 0.1667, 0.6667, 0.2319], ["C", 0.3333, 0.0, 0.2319], ["C", 0.1667, 0.1667, 0.2319], ["C", 0.3333, 0.5, 0.2319], ["C", 0.5, 0.8333, 0.2319], ["C", 0.5, 0.3333, 0.2319], ["C", 0.6667, 0.6667, 0.2319], ["C", 0.8333, 0.0, 0.2319], ["C", 0.6667, 0.1667, 0.2319], ["C", 0.8333, 0.5, 0.2319], ["C", 0.0, 0.8333, 0.2319], ["C", 0.0, 0.3333, 0.2319], ["H", 0.1667, 0.6667, 0.2551], ["H", 0.3333, 0.0, 0.2551], ["H", 0.1667, 0.1667, 0.2551], ["H", 0.3333, 0.5, 0.2551], ["H", 0.5, 0.8333, 0.2551], ["H", 0.5, 0.3333, 0.2551], ["H", 0.6667, 0.6667, 0.2551], ["H", 0.8333, 0.0, 0.2551], ["H", 0.6667, 0.1667, 0.2551], ["H", 0.8333, 0.5, 0.2551], ["H", 0.0, 0.8333, 0.2551], ["H", 0.0, 0.3333, 0.2551], ["O", 0.8429, 0.3248, 0.9248], ["Al", 0.5066, 0.906, 0.7604], ["O", 0.7725, 0.3221, 0.869], ["O", 0.587, 0.4102, 0.771], ["O", 0.6951, 0.9447, 0.6744], ["O", 0.002, 0.0216, 0.9644], ["N", 0.3056, 0.5034, 0.7304], ["Al", 0.6771, 0.1731, 0.9422], ["Al", 0.6534, 0.5041, 0.6472], ["O", 0.0001, 0.1821, 0.6705], ["Al", 0.4106, 0.865, 0.8806], ["Al", 0.9031, 0.2664, 0.8573], ["Ga", 0.0188, 0.6575, 0.8252], ["O", 0.6474, 0.3357, 0.6313], ["O", 0.9795, 0.7096, 0.6838], ["Al", 0.7531, 0.4636, 0.7545], ["Al", 0.2299, 0.5671, 0.8875], ["Ga", 0.5162, 0.5682, 0.8433], ["O", 0.3581, 0.7335, 0.7724], ["O", 0.314, 0.1569, 0.8505], ["Al", 0.4883, 0.2179, 0.7534], ["O", 0.3965, 0.2391, 0.7252], ["Al", 0.9761, 0.0412, 0.8928], ["O", 0.1616, 0.5005, 0.6759], ["O", 0.9732, 0.3614, 0.7238], ["Ga", 0.9995, 0.6598, 0.6461], ["Al", 0.7372, 0.924, 0.7107], ["Ga", 0.5162, 0.8506, 0.9426], ["O", 0.1676, 0.811, 0.9654], ["O", 0.0168, 0.7707, 0.8557], ["Ga", 0.3012, 0.3268, 0.7144], ["O", 0.5745, 0.2594, 0.9162], ["O", 0.0739, 0.3416, 0.7742], ["Ga", 0.8128, 0.6588, 0.8612], ["O", 0.5201, 0.8663, 0.7229], ["O", 0.1099, 0.1751, 0.7291], ["Al", 0.8315, 0.0045, 0.9427], ["N", 0.1567, 0.8324, 0.6319], ["Al", 0.2527, 0.9879, 0.6545], ["O", 0.683, 0.0198, 0.9239], ["O", 0.8405, 0.1702, 0.9655], ["O", 0.783, 0.5684, 0.8983], ["Al", 0.3753, 0.1033, 0.8218], ["Al", 0.3023, 0.1259, 0.8874], ["O", 0.8062, 0.0959, 0.7297], ["Ga", 0.2222, 0.481, 0.8336], ["Al", 0.9829, 0.4156, 0.7935], ["O", 0.5989, 0.1281, 0.6906], ["Ga", 0.4544, 0.3729, 0.8], ["O", 0.9112, 0.5054, 0.7741], ["Al", 0.988, 0.2263, 0.7421], ["O", 0.4996, 0.4607, 0.9622], ["O", 0.1108, 0.8882, 0.7308], ["Ga", 0.68, 0.1937, 0.6527], ["O", 0.3659, 0.6708, 0.6286], ["O", 0.5203, 0.0107, 0.964], ["N", 0.3639, 0.4854, 0.8063], ["O", 0.3049, 0.3551, 0.6752], ["Ga", 0.4741, 0.6645, 0.7136], ["Al", 0.7115, 0.3504, 0.8346], ["O", 0.8341, 0.6648, 0.9627], ["O", 0.6195, 0.967, 0.7898], ["Al", 0.8027, 0.6973, 0.7037], ["O", 0.4547, 0.6743, 0.6749], ["O", 0.3369, 0.6963, 0.9636], ["O", 0.9968, 0.0271, 0.6295], ["O", 0.0237, 0.4993, 0.9659], ["Al", 0.0106, 0.3499, 0.9405], ["O", 0.2297, 0.7218, 0.8716], ["N", 0.9952, 0.4972, 0.6306], ["O", 0.0872, 0.4037, 0.8643], ["Al", 0.4594, 0.9921, 0.7094], ["Ga", 0.7227, 0.9101, 0.8599], ["N", 0.8208, 0.171, 0.6309], ["Ga", 0.0227, 0.7084, 0.7542], ["O", 0.1694, 0.0566, 0.6783], ["Al", 0.5354, 0.8255, 0.6493], ["O", 0.6853, 0.2923, 0.7391], ["Al", 0.1408, 0.7908, 0.7031], ["N", 0.6902, 0.7289, 0.8525], ["Al", 0.7752, 0.2463, 0.7118], ["Al", 0.7491, 0.3845, 0.9026], ["O", 0.3587, 0.9257, 0.8167], ["Al", 0.1661, 0.18, 0.9447], ["Al", 0.5542, 0.0027, 0.8204], ["O", 0.4216, 0.7634, 0.9089], ["O", 0.8408, 0.633, 0.7371], ["Ga", 0.2923, 0.5208, 0.7711], ["O", 0.3729, 0.1797, 0.7882], ["O", 0.6619, 0.7359, 0.7227], ["O", 0.6839, 0.8493, 0.6273], ["O", 0.8547, 0.8818, 0.9155], ["O", 0.51, 0.9838, 0.6325], ["O", 0.8297, 0.3315, 0.6777], ["O", 0.36, 0.5551, 0.8639], ["Al", 0.476, 0.3009, 0.9436], ["O", 0.6763, 0.8527, 0.9642], ["O", 0.1128, 0.9946, 0.8916], ["Al", 0.2536, 0.7633, 0.7974], ["O", 0.3053, 0.1481, 0.6315], ["O", 0.1448, 0.5143, 0.9209], ["O", 0.4507, 0.0299, 0.7473], ["O", 0.5531, 0.9225, 0.8542], ["O", 0.011, 0.169, 0.922], ["O", 0.0607, 0.7258, 0.9168], ["Al", 0.3169, 0.513, 0.655], ["Al", 0.0743, 0.0124, 0.7116], ["N", 0.8837, 0.0859, 0.8645], ["O", 0.5034, 0.5035, 0.6296], ["Ga", 0.8888, 0.7277, 0.9265], ["O", 0.1411, 0.6633, 0.7273], ["O", 0.8171, 0.6422, 0.6288], ["O", 0.6795, 0.555, 0.6823], ["O", 0.1486, 0.3217, 0.964], ["O", 0.8615, 0.3066, 0.8207], ["O", 0.3142, 0.2407, 0.9172], ["O", 0.0983, 0.7812, 0.7905], ["O", 0.5707, 0.1745, 0.8248], ["O", 0.6336, 0.2939, 0.9661], ["O", 0.3382, 0.9769, 0.8895], ["Ga", 0.9849, 0.3497, 0.655], ["Al", 0.1639, 0.1954, 0.6546], ["O", 0.825, 0.5427, 0.8311], ["Al", 0.8501, 0.0329, 0.6497], ["N", 0.139, 0.5776, 0.813], ["Al", 0.1524, 0.6621, 0.9448], ["Al", 0.1383, 0.507, 0.7128], ["O", 0.1875, 0.3488, 0.629], ["O", 0.3077, 0.9101, 0.6861], ["Al", 0.1442, 0.8325, 0.8854], ["O", 0.5565, 0.4169, 0.8353], ["O", 0.8918, 0.9002, 0.7031], ["O", 0.3158, 0.1705, 0.966]]}, "definitions": "The barrier for holes is the channel's valence edge less the insulator's, and that for electrons is the insulator's conduction edge less the channel's. By our own rule, the glass's valence edge passes over one filled level for every 20 anions, which in oxides usually puts it 0.2 to 0.7 eV under the highest, and with nitrogen can put it further. Its conduction edge passes over up to as many empty levels that are spread over fewer than ten atoms.", "run_times": ["r²SCAN and HSE06 on the channel's crystal (8 atoms): 8 s on 16 vCPUs (Intel Xeon).", "melt, quench and vibrations of the glass with PET-MAD, 6 runs (124 atoms): 2,344 to 2,467 s each on 4 vCPUs (AMD EPYC).", "r²SCAN relaxation of the glass in the DFT code, 6 runs (124 atoms): 138 to 359 s each on 16 vCPUs (AMD EPYC).", "levels of the glass in the DFT code, once with HSE06 and twice with dielectric-dependent PBE0, 6 runs (124 atoms): 211 to 644 s each on 16 vCPUs (AMD EPYC, Intel Xeon).", "melt and quench of the insulator on the channel with PET-MAD, 10 runs (301 atoms): 764 to 3,378 s each on 16 vCPUs (AMD EPYC, Intel Xeon).", "r²SCAN relaxation of the stack in the DFT code, 10 runs (397 atoms): 157 to 573 s each on 16 vCPUs (AMD EPYC, Intel Xeon)."]}